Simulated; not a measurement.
{"formula": "FeNb4Se8", "space_group": "P6_3/mmc", "property": "Bader charges", "method": {"name": "r²SCAN, with Bader's analysis of the density", "program": "our DFT code", "known_error": "In our tests on over 100 crystals, our DFT code's and VASP's mean charges of an element differed by 0.01 e in the median, and by about 0.3 e at most, in perchlorates, where our DFT code's match a calculation with all the electrons."}, "notes": ["Sites are numbered by element in the order of the structure's list, and are given only where an element's atoms differ by 0.05 e or more.", "A Bader charge is not an oxidation state: in a salt it's usually smaller, and in an alloy it also counts how the atoms share the space.", "Our own script averages the atoms' charges, and gives any maximum of the density on a bond between two like atoms of a non-metal or metalloid to those atoms.", "Electrons between the atoms, as in an electride, count as an atom's unless the density has a maximum there.", "The remaining notes are on the crystal's structure and ground state.", "Without a U, r²SCAN can turn an insulating sulfide or selenide with moments into a metal, as r²SCAN did GaV₄S₈ in our tests, though most such metals had no gap in HSE06 either.", "r²SCAN can give a metal moments that are too large, or that the real one lacks, and can choose the wrong order."], "caution": "The crystal's structure or ground state is in some doubt; see the notes after the results.", "values": {"mean_charges_e": {"Fe": 0.98, "Nb": 1.43, "Se": -0.84}, "charges_of_unlike_sites_e": {"Se1": -0.76, "Se2": -0.86}, "mean_basin_volumes_Å3": {"Fe": 11.5, "Nb": 14.3, "Se": 25.3}}, "structure": {"cell": {"a": 6.978, "c": 12.857}, "sites": [["Fe", "2a", 0, 0, 0], ["Nb", "2b", 0, 0, 0.25], ["Nb", "6h", 0.4914, 0.9828, 0.25], ["Se", "4f", "1/3", "2/3", 0.1161], ["Se", "12k", 0.168, 0.336, 0.6223]], "relaxed_in": "r²SCAN", "starting_structure": "a calculated one from the Materials Project"}, "ground_state": {"method": "r²SCAN", "program": "our DFT code", "energy_above_hull_meV_per_atom": 0, "magnetic_order": "ferromagnetic"}, "notes_on_the_results": {"notes": ["The remaining notes are on the crystal's structure and ground state.", "A distortion to a lower symmetry shifts atoms by up to 0.02 Å, which is averaged out in the structure that is given."]}, "run_times": {"this_property": ["Our DFT code, r²SCAN single point with Bader charges (26 atoms, 180 k-points, spin-polarised): 14 min on 32 vCPUs (Intel Xeon)."]}}